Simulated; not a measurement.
{"formula": "K2Tl2IrO6", "space_group": "C2/m", "property": "relaxed structure and formation energy", "method": {"name": "r²SCAN", "program": "Our DFT code, and our DFT code for spin–orbit coupling, in r²SCAN's locally collinear form", "known_error": "On oxides and halides in our tests, it missed measured formation enthalpies by 0.07 eV per atom and volumes by 1% on average. Its competing phases and elements may have used any of our builds. Put on one zero, their energies agreed within 0.13 meV per atom in nine of ten, but about one magnetic run in fifty ended in another state."}, "notes": ["A learned potential took the relaxation's first steps, and DFT finished it. No distortion of lower symmetry was looked for, except any that an order of spins or orbitals brings, so the crystal may be unstable against one.", "The values with spin–orbit coupling rest on a further run, with no atom moved and the spins started along c. All the others leave it out. In our tests on six compounds, our DFT code and VASP differed by 0.01 eV per atom on average in the coupling's effect on the formation energy.", "The hull is built from a list of measured and predicted phases of these elements, in the same method. Most of those were relaxed by a learned potential and then loosely by DFT, which in a few left the potential's cell as it was.", "In our tests the cohesive energies of 22 transition metals missed by 0.4 eV per atom on average, and a compound carries its elements' errors in proportion.", "Without spin–orbit coupling, which lowers free atoms of Tl, Pb, Bi and Po, the cohesive energy is too high.", "The states at the Fermi level are averaged over about 0.1 eV.", "A label such as O1 counts that element's sites, in the structure's order.", "The formation energy is relative to bcc K, hcp Tl, fcc Ir and O₂ molecules.", "Our list of phases has no other structure of this formula, so none was compared.", "Without a U, r²SCAN can turn an insulating oxide or halide with moments into a metal.", "The magnetic orders were compared without spin–orbit coupling, which is strong on Ir, and can change which is lowest.", "r²SCAN can give a metal moments that are too large, or that the real one lacks, and can choose the wrong order."], "caution": "Some of these results are doubtful; see the notes after them.", "structure": {"cell": {"a": 5.912, "b": 9.949, "c": 6.386, "beta": 108.29}, "sites": [["K", "4g", 0, 0.1721, 0], ["Tl", "4h", 0, 0.3363, 0.5], ["Ir", "2c", 0, 0, 0.5], ["O", "4i", 0.2209, 0, 0.3226], ["O", "8j", 0.2021, 0.1446, 0.6777]], "relaxed_in": "r²SCAN", "before_relaxation": {"source": "a calculated one from the Alexandria database", "space_group": "C2/m", "cell": {"a": 6.02, "b": 10.11, "c": 6.477, "beta": 108.13}, "sites": [["K", "4g", 0, 0.1707, 0], ["Tl", "4h", 0, 0.3365, 0.5], ["Ir", "2c", 0, 0, 0.5], ["O", "4i", 0.2183, 0, 0.3224], ["O", "8j", 0.1995, 0.1431, 0.6774]]}}, "values": {"formation_energy_eV_per_atom": -1.14, "energy_above_hull_meV_per_atom": 0, "cohesive_energy_eV_per_atom": 3.87, "band_gap_eV": 0.0, "states_at_fermi_level_per_eV_per_atom": 0.25, "unenhanced_sommerfeld_coefficient_mJ_per_K2_per_mol_of_atoms": 0.59, "density_g_per_cm3": 7.22, "volume_Å3_per_atom": 16.21, "magnetic_order": "ferromagnetic", "kind_of_order_is_decided_in_this_method": false, "net_moment_μB_per_formula_unit": 1.0, "formation_energy_with_spin_orbit_eV_per_atom": -1.129, "band_gap_with_spin_orbit_eV": 0.0, "states_at_fermi_level_with_spin_orbit_per_eV_per_atom": 0.27, "dimensions_of_bonding": 3, "is_polar": false, "nearest_neighbours_Å": {"Ir–O": 1.98, "Tl–O": 2.34, "K–O": 2.68}, "neighbours": {"K": "6 O (2 at 2.68, 2 at 2.70 and 2 at 2.90 Å)", "Tl": "6 O (2 at 2.34, 2 at 2.35 and 2 at 2.38 Å) [TlO₆ octahedron, angles 70 to 103°]", "Ir": "6 O at 1.98 Å [IrO₆ octahedron, angles 87 to 93°]", "O1": "1 Ir at 1.98 Å, 2 Tl at 2.34 Å and 2 K at 2.68 Å", "O2": "1 Ir at 1.98 Å, 2 Tl at 2.35 and 2.38 Å and 2 K at 2.70 and 2.90 Å"}, "shortest_distances_of_other_pairs_Å": {"Tl–Tl": 3.26, "K–K": 3.34, "Tl–Ir": 3.35, "K–Tl": 3.59, "K–Ir": 3.62}, "lowest_mixture_of_other_formulas": [{"formula": "KTlO2", "space_group": "R-3m", "share_of_atoms": 0.525, "formation_energy_eV_per_atom": -1.182, "structure_is_from": "the Materials Project"}, {"formula": "KIrO3", "space_group": "Pn-3", "share_of_atoms": 0.253, "formation_energy_eV_per_atom": -1.227, "structure_is_from": "the Materials Project"}, {"formula": "Tl8Ir8O25", "space_group": "R3m", "share_of_atoms": 0.207, "formation_energy_eV_per_atom": -0.93, "structure_is_by_analogy": true}, {"formula": "Tl2O", "space_group": "R-3m", "share_of_atoms": 0.015, "formation_energy_eV_per_atom": -0.664, "structure_is_from": "the Materials Project"}], "energy_above_that_mixture_meV_per_atom": -7}, "notes_on_the_results": {"notes": ["Through its 6 O, Tl shares edges with 3 Tl and 3 Ir. Through its 6 O, Ir shares edges with 6 Tl. That count leaves out K.", "The magnetic order is undecided, since the lowest states are too close to rank with confidence.", "Its Fermi level lies about 0.4 eV below a gap of about 0.3 eV, with 1 hole between them for every 11 atoms.", "With spin–orbit coupling, Ir's spin density can point many ways within each atom, and r²SCAN has no unique form for that. The run with it takes the locally collinear form, which follows the spin's direction at each point. The gap and Ir's spin can depend strongly on that choice, and on the code. The projected form, which is our DFT code's default and takes only the spin along one axis, tends to give narrower gaps, and the multicollinear form wider ones. None is known to be the most accurate. We haven't tested this form's energies or densities of states against another code."]}, "run_times": {"relaxation_and_ground_state": ["The learned potential PET-MAD, first guess at the structure, which DFT may not use (11 atoms): 14 s on 4 vCPUs (AMD EPYC).", "Our DFT code, r²SCAN single point, 2 runs (11 atoms): 17 s (60 k-points, spin-polarised) and 17 s (160 k-points, light settings) on 4 vCPUs (Intel Xeon).", "Our DFT code, r²SCAN single point, 14 runs (spin-polarised): from 6 s (22 atoms, 80 k-points, light settings) to 43 s (11 atoms, 567 k-points) on 16 vCPUs, summing to 3.6 min.", "Our DFT code, r²SCAN relaxation (11 atoms, 245 k-points, spin-polarised, 5 steps): 11 s on 16 vCPUs (AMD EPYC).", "Our DFT code, r²SCAN single point with band energies, 2 runs (11 atoms, 576 k-points, spin-polarised): 12 s (bands at 35 k-points) and 32 s (bands at 376 k-points) on 16 vCPUs.", "Our DFT code, r²SCAN single point (11 atoms, 5×5×5 k-mesh, with the density of states on a finer mesh, spin-polarised): 81 s on 4 vCPUs (Intel Xeon).", "Our DFT code, r²SCAN+SOC single point (11 atoms, 5×5×5 k-mesh, with the density of states on a finer mesh): 9.9 min on 4 vCPUs (Intel Xeon).", "Together these used 2.0 vCPU-hours."]}}